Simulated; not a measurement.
{"formula": "CaAuBi2", "space_group": "P4/nmm", "property": "plasma frequency and Fermi velocity", "method": {"name": "r²SCAN+rVV10", "program": "The DFT code and BoltzTraP2 26.3.1", "known_error": "In our tests on 28 metals, its plasma frequencies missed the measured ones by 13% in the median and were mostly too high, most of all in the magnets Fe and FeSn, at 1.7 and 2.6 times the measured."}, "notes": ["BoltzTraP2 interpolated the bands from 654 irreducible k-points. The sums over the Fermi surface are at 300 K, without spin–orbit coupling. The plasma frequency is Drude's, unscreened. All electrons are taken to have one mean free path λ, which isn't calculated. Correlations that make electrons heavier are left out."], "values": {"plasma_frequency_eV": 4.74, "rms_fermi_velocity_1e5_m_per_s": 7.32, "resistivity_times_mean_free_path_1e-16_ohm_m2": 17.1, "lowest_plasma_frequency_eV": 3.85, "highest_plasma_frequency_eV": 5.12, "resistivity_times_mean_free_path_along_best_axis_1e-16_ohm_m2": 15.4, "resistivity_times_mean_free_path_along_worst_axis_1e-16_ohm_m2": 22.2}, "structure": {"origin_choice": 2, "cell": {"a": 4.657, "c": 9.706}, "sites": [["Ca", "2c", 0.25, 0.25, 0.2289], ["Au", "2a", 0.75, 0.25, 0], ["Bi", "2b", 0.75, 0.25, 0.5], ["Bi", "2c", 0.25, 0.25, 0.8128]], "relaxed_in": "r²SCAN+rVV10", "starting_structure": "a calculated one from the Alexandria database"}, "ground_state": {"method": "r²SCAN+rVV10", "program": "dft", "energy_above_hull_meV_per_atom": 92, "magnetic_order": "none"}, "notes_on_the_results": {"notes": ["The plasma frequency is 5.12 eV in the ab plane and 3.85 along c, with a root mean square of 4.74. On their own k-mesh, these sums have 0.42 states per eV and atom at the Fermi level.", "The resistivity times λ is 15.4 × 10⁻¹⁶ Ω m² in the ab plane and 22.2 along c, with a harmonic mean of 17.1."]}, "run_times": {"this_property": ["r²SCAN+rVV10 single point with band energies (8 atoms, 216 k-points, bands at 50 k-points): 17 s on 4 vCPUs (Intel Xeon).", "r²SCAN+rVV10 single point with band energies, 6 runs (8 atoms, 216 k-points): from 7 s (bands at 105 k-points) to 27 s (bands at 320 k-points) on 16 vCPUs, summing to 2.0 min.", "BoltzTraP2, band interpolation and Boltzmann transport, 4 runs (8 atoms, 6 bands): from 5 s (50 irreducible k-points) to 10 s (654 irreducible k-points) on 4 vCPUs (AMD EPYC), summing to 28 s.", "Together these used 35 vCPU-minutes."]}}